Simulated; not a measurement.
{"formula": "TlFeCl3", "space_group": "C2/m", "property": "effective masses", "method": {"name": "r²SCAN+U+rVV10 without spin–orbit coupling or phonons, as the bare bands' conductivity masses, averaged over each edge's carriers at 300 K", "program": "The DFT code and BoltzTraP2 26.3.1"}, "notes": ["A carrier's mass is the harmonic mean over directions.", "The distance to the next band is the least at one k-point, among the states within 0.1 eV of the edge.", "The masses are averaged over magnetic domains.", "Spin–orbit coupling on its heavy atoms can change the masses markedly.", "The moments are held in their order, which a real crystal may have lost at 300 K. Another order, even of nearly the same energy, can halve or double a heavy mass.", "Values are capped at 50 mₑ. A heavier mass is only rough, and the interpolation's noise can make it far too light.", "These masses can depend strongly on the U, and with the same U two codes differed by a quarter in one of our tests. Real carriers in such a crystal may hop as small polarons, which are left out.", "The remaining notes are on the crystal's structure and ground state.", "In our tests on five chlorides and bromides, the gap in r²SCAN with a U was up to 1.5 eV too narrow.", "r²SCAN+U+rVV10 can choose the wrong magnetic order, or give one to a crystal that really has none."], "caution": "Some of these results are doubtful; see the notes after them.", "values": {"electron_mass_mₑ": 26, "electron_masses_by_direction_mₑ": {"along b": 20, "at 19° from a": 22, "at 19° from the normal to the ab plane": 45}, "electron_density_of_states_mass_mₑ": 17, "effective_density_of_conduction_states_at_300_K_per_cm3": 1.7e+21, "distance_to_the_next_conduction_band_of_its_spin_eV": 0.0, "hole_mass_mₑ": 41, "hole_masses_by_direction_mₑ": {"along b": 24, "at 28° from [10−1]": 41, "at 20° from [101]": "over 50"}, "hole_density_of_states_mass_mₑ": 16, "effective_density_of_valence_states_at_300_K_per_cm3": 1.6e+21, "distance_to_the_next_valence_band_of_its_spin_eV": 0.21}, "structure": {"cell": {"a": 12.257, "b": 9.582, "c": 4.681, "beta": 91.28}, "sites": [["Tl", "4i", 0.2108, 0, 0.2399], ["Fe", "4g", 0, 0.3216, 0], ["Cl", "4i", 0.3956, 0, 0.7609], ["Cl", "8j", 0.1274, 0.2083, 0.7443]], "relaxed_in": "r²SCAN+U+rVV10 (U = 2.5 eV on Fe)", "starting_structure": "a calculated one from the Open Quantum Materials Database"}, "ground_state": {"method": "r²SCAN+U+rVV10", "program": "dft", "energy_above_hull_meV_per_atom": 77, "magnetic_order": "antiferromagnetic"}, "notes_on_the_results": {"notes": ["Holes: 23.6 mₑ along b, 41.4 at 28° from [10−1] and 150 at 20° from [101], with a harmonic mean of 41.1. Their density-of-states mass, with all bands and valleys, is 16.0 mₑ. At the edge's own wavevector, the next band of its spin lies 0.26 eV lower. Among the states within 0.1 eV of the edge, that vertical distance falls to about 0.21 eV.", "The magnetic cell is twice as large as the crystal's primitive cell. That folds the bands, so the next band can be the same one, brought from another wavevector.", "The remaining notes are on the crystal's structure and ground state.", "The crystal's relaxation moved far from the starting structure.", "The crystal's relaxation began in space group P-1 with 10 atoms in the primitive cell, and ended within 0.03 Å of the higher symmetry of space group C2/m.", "The crystal lies 77 meV per atom above another structure of this formula, one built by analogy with a form of TlMnCl₃, in space group Pnma."], "on_the_method": {"known_error": "We have no test on magnets or on bands as narrow as its electrons' and holes', whose masses depend strongly on the functional and the U, and whose real carriers often hop as small polarons."}}, "run_times": {"this_property": ["r²SCAN+U+rVV10 single point with band energies, 5 runs (20 atoms, 64 k-points, spin-polarised): from 19 s (bands at 2 k-points) to 1.9 min (bands at 320 k-points) on 16 vCPUs (AMD EPYC), summing to 5.0 min.", "BoltzTraP2, band interpolation and Boltzmann transport (20 atoms, 16 bands, 122 irreducible k-points): 5 s on 4 vCPUs (AMD EPYC).", "Together these used 81 vCPU-minutes."]}}